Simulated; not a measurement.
{"formula": "Ti2Ni3Cu2", "space_group": "C2/m", "property": "orbital make-up of the electronic states", "method": {"name": "r²SCAN, with Löwdin's projections of the states", "program": "our DFT code", "known_error": "In our tests on 61 crystals, our DFT code and VASP agreed within 0.05 eV on a centre and 1 point on a share nine times in ten, but another choice of orbitals often changes a share by 10 to 60% of itself, and typically moves a centre by 0.1 eV, or by 0.3 for an early metal's d and 0.7 for a metal's p."}, "notes": ["Our DFT code projects the states on free atoms' orbitals, made orthogonal by Löwdin's method, and our own script averages over energy, so counts and shares are approximate.", "A shell's centre is the mean energy of the middle 80% of its filled states, over all its element's atoms, and its marks are the means around their 10% and 90% points. Its count includes its share of the bonds, so a formally empty shell has one too.", "Energies are from the Fermi level, and states are counted down to −12 eV, or −17 for Ti 3d. A shell may have gaps between its marks, so its centre is a mean and needn't be a level. Weight in a distant band can pull a mark far out, and the centre too.", "Densities of states are of both spins, and are converged to about 5%, except beside narrow peaks and in dips. Those at the Fermi level are averaged over about 0.1 eV, so beside a steep edge they take in its tail.", "The rest of the states lies in shells that aren't named, such as most elements' outer s, or in no orbital, as between the atoms. Most metals' empty p shells aren't projected on, so their neighbours' counts and shares take in part of that weight."], "values": {"filled_shells": {"Ti 3d": {"electrons_per_atom": 3.0, "centre_eV": -2.49, "lower_mark_eV": -4.8, "upper_mark_eV": -0.6}, "Ni 3d": {"electrons_per_atom": 8.9, "centre_eV": -2.23, "lower_mark_eV": -3.9, "upper_mark_eV": -1.0}, "Cu 3d": {"electrons_per_atom": 9.7, "centre_eV": -3.54, "lower_mark_eV": -4.5, "upper_mark_eV": -2.3}}, "states_at_the_fermi_level_per_eV_per_atom": 0.44, "mean_states_per_eV_per_atom_in_ranges_from_the_fermi_level": {"−1.5 to 0 eV": 1.05, "−0.3 to 0 eV": 0.41, "0 to 0.3 eV": 0.5, "0 to 1.5 eV": 0.76}, "shares_at_the_fermi_level_percent": {"Ti 3d": 43, "Ni 3d": 28, "Cu 3d": 6, "the rest": 23}, "states_at_the_fermi_level_per_eV_per_atom_of_its_element": {"Ti 3d": 0.66, "Ni 3d": 0.29, "Cu 3d": 0.096}}, "structure": {"cell": {"a": 8.216, "b": 3.551, "c": 5.853, "beta": 96.76}, "sites": [["Ti", "4i", 0.4214, 0, 0.2587], ["Ni", "2a", 0, 0, 0], ["Ni", "4i", 0.2878, 0, 0.8595], ["Cu", "4i", 0.1423, 0, 0.4269]], "relaxed_in": "r²SCAN", "starting_structure": "a calculated one from the Alexandria database"}, "ground_state": {"method": "r²SCAN", "program": "our DFT code", "energy_above_hull_meV_per_atom": 19, "magnetic_order": "none"}, "notes_on_the_results": {"notes": ["Within 1.5 eV of the Fermi level the density of states, per eV and atom and averaged over about 0.1 eV, is highest (2.14) at the lower end of that range. Within 1.5 eV of the Fermi level it is lowest (0.39) at −0.30 eV."]}, "run_times": {"this_property": ["Our DFT code, r²SCAN single point with density of states (7 atoms, 726 k-points, 4,800-point k-mesh for the density of states): 36 s on 16 vCPUs (AMD EPYC)."]}}